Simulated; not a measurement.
{"formula": "UOICl", "space_group": "R3m", "property": "magnetic ground state among collinear orders", "method": {"name": "r²SCAN+rVV10", "program": "dft", "known_error": "On compounds of Ce, Yb and the actinides in our tests, it told rightly whether a magnet has a net moment or is an antiferromagnet in 29 of 41, and gave moments to 30 of 43 that have no magnetic order. Its competing phases and elements may have used any of our builds. Put on one zero, their energies agreed within 0.13 meV per atom in nine of ten, but about one magnetic run in fifty ended in another state."}, "notes": ["The moments are spins alone, and a site's is that within a sphere whose radius is about 0.4 of its atom's shortest bond.", "The values with spin–orbit coupling rest on a further run, with no atom moved and the spins started along c. All the others leave it out. A small change in an actinide's spin doesn't show that the coupling matters little.", "A partly filled 5f shell has several states in r²SCAN, and a calculation can end in one that is up to 0.1 eV per atom above the lowest, with another gap and another ranking of the magnetic orders.", "The moments on uranium are the spins alone, without the orbital moment, which opposes the spin and is usually as large or larger. The real moments on uranium, and their order, may be quite different, or they may vanish.", "r²SCAN puts the filled 5f levels of uranium too high and the empty ones too low, so the real gap may be much wider than r²SCAN's, as it was by 1.5 to 2 eV in our tests of three dioxides.", "The ground state's two gaps alone don't show whether spin–orbit coupling has inverted the bands.", "With spin–orbit coupling a gap in r²SCAN+rVV10 is usually too narrow, unless the bands are inverted, so it needn't be nearer the real one than the gap without."], "caution": "Some of these results are doubtful; see the notes after them.", "structure": {"cell": {"a": 3.928, "c": 22.156}, "sites": [["U", "3a", 0, 0, 0], ["O", "3a", 0, 0, 0.3338], ["I", "3a", 0, 0, 0.772], ["Cl", "3a", 0, 0, 0.5832]], "relaxed_in": "r²SCAN+rVV10", "starting_structure": "a calculated one from the Alexandria database"}, "values": {"magnetic_order": "ferromagnetic", "kind_of_order_is_decided_in_this_method": false, "net_moment_μB_per_formula_unit": 2.0, "magnetisation_T": 0.24, "site_moments_μB": {"U": 1.6, "O": -0.05}, "with_spin_orbit": {"sizes_of_spin_moments_μB": {"U": 1.49}, "net_spin_moment_μB_per_formula_unit": 1.88}, "without_it_on_the_same_k_points": {"sizes_of_spin_moments_μB": {"U": 1.6}, "net_spin_moment_μB_per_formula_unit": 2.0}, "list_of_orders_from_another_structure_or_filling": [{"order": "spins opposed in 2/3 of the U–U pairs at 3.89 Å, 1/3 at 6.73 Å and half at 7.74 Å", "energy_meV_per_magnetic_atom": -33}, {"order": "spins opposed in 2/3 of the U–U pairs at 3.89 Å, 1/3 at 6.73 Å and 2/3 at 7.74 Å", "energy_meV_per_magnetic_atom": -33}, {"order": "spins opposed in 2/3 of the U–U pairs at 3.89 Å, 1/3 at 6.73 Å and 1/3 at 7.74 Å", "energy_meV_per_magnetic_atom": -33}, {"order": "spins opposed in 2/3 of the U–U pairs at 3.89 Å, 2/3 at 6.73 Å and 2/3 at 7.74 Å", "energy_meV_per_magnetic_atom": -23}, {"order": "parallel spins", "energy_meV_per_magnetic_atom": 0}]}, "ground_state": {"method": "r²SCAN+rVV10", "program": "dft", "energy_above_hull_meV_per_atom": 35}, "notes_on_the_results": {"notes": ["By their coarse meshes of k-points, the list's energies can be several meV off.", "The magnetic order is undecided, since an order that lay near or below parallel spins in rougher runs has no final run on this structure. The values are for the lowest that has one.", "This is the lowest state found from 13 collinear starts. The list's distances and energies, per U, are from rougher runs with fewer k-points, on the structure to which parallel spins first relaxed. With the two compared states relaxed and with the full k-points, the best other state (spins opposed in 2/3 of the pairs at 3.89 Å, 1/3 at 6.73 Å and 1/3 at 7.74 Å) lies 23 meV per U higher. The list leaves out further states, from −23 up. In the list, the state at 0 is a metal.", "Parallel spins gain 73 meV per U by a distortion that changes the crystal's symmetry, to which an opposed order led. Much of that gain may come from another filling of the f orbitals, and not from the atoms' moves.", "A distortion to a lower symmetry strains the crystal by up to 1.2% and shifts atoms by up to 0.08 Å, which is averaged out in the structure that is given. Before that averaging, U has 3 O (1 at 2.10, 1 at 2.33 and 1 at 2.38 Å).", "Another order, which lay 33 meV per U below parallel spins in the rougher runs, has no final run on this state's structure. So their lead may be smaller.", "The list is from before parallel spins gained 73 meV per U, so its differences hold much of that gain, and aren't couplings of the spins."]}}